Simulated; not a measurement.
{"formula": "TmTl", "space_group": "Pm-3m", "property": "plasma frequency and Fermi velocity", "method": {"name": "r²SCAN", "program": "Our DFT code and BoltzTraP2 26.3.1", "known_error": "In our tests on 28 metals, its plasma frequencies missed the measured ones by 13% in the median and were mostly too high, most of all in the magnets Fe and FeSn, at 1.7 and 2.6 times the measured."}, "notes": ["BoltzTraP2 interpolated the bands from 344 irreducible k-points. The sums over the Fermi surface are at 300 K, without spin–orbit coupling. The plasma frequency is Drude's, unscreened. All electrons are taken to have one mean free path λ, which isn't calculated. Correlations that make electrons heavier are left out.", "The remaining notes are on the crystal's structure and ground state.", "A real form can lie above another if it is made at high pressure or temperature. DFT can also misrank two forms, as r²SCAN puts rutile above anatase, and hcp Co above bcc.", "Tm is calculated as trivalent, with its 4f electrons held in the core, so their moment and levels are left out. Its PAW file is pslibrary's, regenerated with an added f projector that was set by agreement with VASP.", "The ground state's values with spin–orbit coupling are our DFT code's without it, plus the changes that VASP finds in r²SCAN, since our DFT code can't add it with our PAW files that hold 4f electrons in the core."], "structure": {"cell": {"a": 3.728}, "sites": [["Tm", "1a", 0, 0, 0], ["Tl", "1b", 0.5, 0.5, 0.5]], "relaxed_in": "r²SCAN", "starting_structure": "a measured one from the Crystallography Open Database"}, "values": {"plasma_frequency_eV": 5.11, "rms_fermi_velocity_1e5_m_per_s": 5.9, "resistivity_times_mean_free_path_1e-16_ohm_m2": 14.3}, "ground_state": {"method": "r²SCAN", "program": "our DFT code", "energy_above_hull_meV_per_atom": 23, "magnetic_order_without_4f_moments": "none"}, "notes_on_the_results": {"notes": ["On their own k-mesh, these sums have 0.74 states per eV and atom at the Fermi level.", "The remaining notes are on the crystal's structure and ground state.", "The crystal lies 23 meV per atom above another structure of this formula, one built by analogy with a form of TmGa, in space group Cmcm."]}, "run_times": {"this_property": ["Our DFT code, r²SCAN single point with band energies, 5 runs (2 atoms, 864 k-points): from 6 s (bands at 60 k-points) to 7 s (bands at 320 k-points) on 4 vCPUs (AMD EPYC), summing to 34 s.", "BoltzTraP2, band interpolation and Boltzmann transport, 3 runs (2 atoms, 3 bands): from 8 s (60 irreducible k-points) to 9 s (344 irreducible k-points) on 4 vCPUs (AMD EPYC), summing to 26 s.", "Together these used 4.0 vCPU-minutes."]}}